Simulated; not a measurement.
{"formula": "Ti5WPd4", "space_group": "P4/mmm", "property": "relaxed structure and formation energy", "method": {"name": "r²SCAN", "program": "dft", "known_error": "On alloys and other crystals with few anions or none in our tests, it missed measured formation enthalpies by 0.05 eV per atom and volumes by 1.5% on average. Its competing phases and elements may have used any of our builds. Put on one zero, their energies agreed within 0.13 meV per atom in nine of ten, but about one magnetic run in fifty ended in another state."}, "notes": ["A learned potential took the relaxation's first steps, and DFT finished it. No distortion of lower symmetry was looked for, except any that an order of spins or orbitals brings, so the crystal may be unstable against one.", "The values with spin–orbit coupling rest on a further run, with no atom moved and the spins started along c. All the others leave it out.", "The hull is built from a list of measured and predicted phases of these elements, in the same method. Most of those were relaxed by a learned potential and then loosely by DFT, which in a few left the potential's cell as it was.", "In our tests the cohesive energies of 22 transition metals missed by 0.4 eV per atom on average, and a compound carries its elements' errors in proportion.", "The states at the Fermi level are averaged over about 0.1 eV.", "A label such as Ti1 counts that element's sites, in the structure's order.", "The formation energy is relative to ω-Ti (lower in r²SCAN than its usual form), bcc W and fcc Pd (ferromagnetic in r²SCAN, unlike the real metal; the moments lower that metal by about 10 meV per Pd atom).", "Our list of phases has no other structure of this formula, so none was compared.", "r²SCAN can give a metal moments that are too large, or that the real one lacks, and can choose the wrong order."], "caution": "Some of these results are doubtful; see the notes after them.", "structure": {"cell": {"a": 3.046, "c": 17.045}, "sites": [["Ti", "1a", 0, 0, 0], ["Ti", "2g", 0, 0, 0.2031], ["Ti", "2g", 0, 0, 0.4064], ["W", "1d", 0.5, 0.5, 0.5], ["Pd", "2h", 0.5, 0.5, 0.0978], ["Pd", "2h", 0.5, 0.5, 0.3083]], "relaxed_in": "r²SCAN", "before_relaxation": {"source": "a calculated one from the Alexandria database", "space_group": "P4/mmm", "cell": {"a": 3.055, "c": 17.173}, "sites": [["Ti", "1a", 0, 0, 0], ["Ti", "2g", 0, 0, 0.2036], ["Ti", "2g", 0, 0, 0.4066], ["W", "1d", 0.5, 0.5, 0.5], ["Pd", "2h", 0.5, 0.5, 0.0979], ["Pd", "2h", 0.5, 0.5, 0.3074]]}}, "values": {"formation_energy_eV_per_atom": -0.417, "energy_above_hull_meV_per_atom": 57, "cohesive_energy_eV_per_atom": 5.2, "band_gap_eV": 0.0, "states_at_fermi_level_per_eV_per_atom": 0.88, "unenhanced_sommerfeld_coefficient_mJ_per_K2_per_mol_of_atoms": 2.07, "density_g_per_cm3": 8.91, "volume_Å3_per_atom": 15.81, "magnetic_order": "ferrimagnetic", "kind_of_order_is_decided_in_this_method": false, "net_moment_μB_per_formula_unit": 1.42, "formation_energy_with_spin_orbit_eV_per_atom": -0.413, "band_gap_with_spin_orbit_eV": 0.0, "states_at_fermi_level_with_spin_orbit_per_eV_per_atom": 0.9, "dimensions_of_bonding": 3, "is_polar": false, "nearest_neighbours_Å": {"Ti–W": 2.68, "Ti–Pd": 2.72}, "neighbours": {"Ti1": "8 Pd at 2.72 Å and 6 Ti (4 at 3.05 and 2 at 3.46 Å)", "Ti2": "8 Pd at 2.80 Å and 6 Ti (4 at 3.05, 1 at 3.46 and 1 at 3.47 Å)", "Ti3": "4 W at 2.68 Å, 4 Pd at 2.73 Å and 6 Ti (4 at 3.05, 1 at 3.19 and 1 at 3.47 Å)", "W": "8 Ti at 2.68 Å, 4 W at 3.05 Å and 2 Pd at 3.27 Å", "Pd1": "8 Ti (4 at 2.72 and 4 at 2.80 Å) and 4 Pd at 3.05 Å", "Pd2": "8 Ti (4 at 2.73 and 4 at 2.80 Å), 4 Pd at 3.05 Å and 1 W at 3.27 Å"}, "lowest_mixture_of_other_formulas": [{"formula": "Ti2WPd", "space_group": "P4/mmm", "share_of_atoms": 0.4, "formation_energy_eV_per_atom": -0.352, "structure_is_from": "OQMD"}, {"formula": "Ti2Pd3", "space_group": "Cmcm", "share_of_atoms": 0.375, "formation_energy_eV_per_atom": -0.616, "structure_is_from": "the Materials Project"}, {"formula": "Ti2Pd", "space_group": "I4/mmm", "share_of_atoms": 0.225, "formation_energy_eV_per_atom": -0.453, "structure_is_from": "the Materials Project"}], "energy_above_that_mixture_meV_per_atom": 57}, "notes_on_the_results": {"notes": ["The magnetic order is undecided, since the lowest states are too close to rank with confidence."]}, "run_times": {"relaxation_and_ground_state": ["The learned potential PET-MAD, first guess at the structure, which DFT may not use (10 atoms): 16 s on 4 vCPUs (Intel Xeon).", "r²SCAN single point, 10 runs (10 atoms): from 14 s (64 k-points, spin-polarised) to 92 s (512 k-points, spin-polarised) on 4 vCPUs (Intel Xeon), summing to 7.0 min.", "r²SCAN single point, 8 runs (spin-polarised): from 12 s (20 atoms, 162 k-points, light settings) to 1.7 min (40 atoms, 128 k-points, light settings) on 16 vCPUs, summing to 4.8 min.", "r²SCAN relaxation, 2 runs (10 atoms, spin-polarised): 14 s (512 k-points, 5 steps) and 25 s (288 k-points, 6 steps) on 16 vCPUs (AMD EPYC).", "r²SCAN single point, 4 runs (20 atoms, spin-polarised, light settings): from 24 s to 44 s (both of those: 200 k-points) on 16 vCPUs (AMD EPYC), summing to 2.3 min.", "r²SCAN single point with band energies (10 atoms, 512 k-points, bands at 162 k-points, spin-polarised): 14 s on 16 vCPUs (AMD EPYC).", "r²SCAN single point with density of states (10 atoms, 162 k-points, 1,296-point k-mesh for the density of states, spin-polarised): 50 s on 16 vCPUs (Intel Xeon).", "r²SCAN+SOC single point with density of states (10 atoms, 162 k-points, 1,296-point k-mesh for the density of states): 40 s on 16 vCPUs (AMD EPYC).", "Together these used 3.0 vCPU-hours."]}}